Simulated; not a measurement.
{"formula": "YAgMo2O8", "space_group": "C2/m", "property": "electric field gradients and quadrupole couplings", "method": {"name": "r²SCAN", "program": "dft", "known_error": "In our tests on 74 crystals, 83 quadrupole couplings of various elements lay typically 10% from the measured ones, and within 25% four times in five, though small ones can be far off."}, "notes": ["The gradients are for atoms at rest. Vzz is the tensor's principal value of largest size. A coupling is the size of eQVzz/h, for the isotope's tabulated quadrupole moment Q (Stone, IAEA, INDC(NDS)-0833, 2021). A site's number counts its element's sites in the structure's order.", "The remaining notes are on the crystal's structure and ground state.", "r²SCAN puts Cu's and Ag's filled d levels too high, so such a compound's gap is typically 0.8 to 1.5 eV too narrow, and can close."], "caution": "Some of these results are doubtful; see the notes after them.", "structure": {"cell": {"a": 9.849, "b": 10.728, "c": 7.231, "beta": 127.52}, "sites": [["Ag", "4i", 0.1862, 0, 0.5108], ["Y", "4g", 0, 0.1906, 0], ["Mo", "4h", 0, 0.3301, 0.5], ["Mo", "4i", 0.2979, 0, 0.0311], ["O", "4i", 0.0623, 0, 0.8713], ["O", "4i", 0.4773, 0, 0.6644], ["O", "8j", 0.0477, 0.2323, 0.352], ["O", "8j", 0.1708, 0.3703, 0.0879], ["O", "8j", 0.2243, 0.375, 0.75]], "relaxed_in": "r²SCAN", "starting_structure": "a guess, made by putting other elements into another crystal's structure, and relaxing or resizing it with learned potentials"}, "values": {"sites": {"Ag": {"Vzz_1e21_V_per_m2": -8.22, "asymmetry": 0.16}, "Y": {"Vzz_1e21_V_per_m2": -5.62, "asymmetry": 0.32}, "Mo1": {"Vzz_1e21_V_per_m2": -11.6, "asymmetry": 0.78, "isotope": "95Mo", "quadrupole_coupling_size_MHz": 6.15, "highest_NQR_line_MHz": 1.69}, "Mo2": {"Vzz_1e21_V_per_m2": 7.41, "asymmetry": 0.78, "isotope": "95Mo", "quadrupole_coupling_size_MHz": 3.94, "highest_NQR_line_MHz": 1.08}, "O1": {"Vzz_1e21_V_per_m2": 4.93, "asymmetry": 0.49, "Vzz_axis": "at 24° to its shortest bond (to Mo)", "isotope": "17O", "quadrupole_coupling_size_MHz": 3.05, "highest_NQR_line_MHz": 0.878}, "O2": {"Vzz_1e21_V_per_m2": 3.03, "asymmetry": 0.9, "Vzz_axis": "at 15° to its shortest bond (to Mo)", "isotope": "17O", "quadrupole_coupling_size_MHz": 1.88, "highest_NQR_line_MHz": 0.505}, "O3": {"Vzz_1e21_V_per_m2": -0.89, "asymmetry": 0.91, "Vzz_axis": "at 58° to its shortest bond (to Mo)", "isotope": "17O", "quadrupole_coupling_size_MHz": 0.55, "highest_NQR_line_MHz": 0.148}, "O4": {"Vzz_1e21_V_per_m2": 1.73, "asymmetry": 0.86, "Vzz_axis": "at 85° to its shortest bond (to Mo)", "isotope": "17O", "quadrupole_coupling_size_MHz": 1.07, "highest_NQR_line_MHz": 0.29}, "O5": {"Vzz_1e21_V_per_m2": -3.87, "asymmetry": 0.66, "Vzz_axis": "at 70° to its shortest bond (to Mo)", "isotope": "17O", "quadrupole_coupling_size_MHz": 2.39, "highest_NQR_line_MHz": 0.669}}}, "ground_state": {"method": "r²SCAN", "program": "dft", "energy_above_hull_meV_per_atom": 0, "magnetic_order": "none"}, "notes_on_the_results": {"notes": ["By Löwdin's projections, O1's p orbital along the axis of Vzz holds 1.55 electrons, and the two across it 1.68 each on average; O2's p orbital along the axis of Vzz holds 1.60 electrons, and the two across it 1.69 each on average; O5's p orbital along the axis of Vzz holds 1.71 electrons, and the two across it 1.61 each on average. These counts move charge from anions to cations, so they compare only between sites with like neighbours, and to about 0.03 electron. In our tests an imbalance of under 0.2 electron followed the gradient poorly.", "Where the asymmetry is near 1, Vzz's sign and axis say little."]}, "run_times": {"this_property": ["r²SCAN single point with electric field gradients (24 atoms, 5×5×5 k-mesh): 11 s on 16 vCPUs (AMD EPYC).", "r²SCAN single point (24 atoms, 5×5×5 k-mesh): 14 s on 16 vCPUs (AMD EPYC).", "Together these used 6.7 vCPU-minutes."]}}